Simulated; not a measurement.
{"formula": "Pd9Ge2Bi", "space_group": "P4/mmm", "property": "orbital make-up of the electronic states", "method": {"name": "r²SCAN, with Löwdin's projections of the states", "program": "our DFT code", "known_error": "In our tests on 61 crystals, our DFT code and VASP agreed within 0.05 eV on a centre and 1 point on a share nine times in ten, but another choice of orbitals often changes a share by 10 to 60% of itself, and typically moves a centre by 0.1 eV, or by 0.3 for an early metal's d and 0.7 for a metal's p."}, "notes": ["Our DFT code projects the states on free atoms' orbitals, made orthogonal by Löwdin's method, and our own script averages over energy, so counts and shares are approximate.", "A shell's centre is the mean energy of the middle 80% of its filled states, over all its element's atoms, and its marks are the means around their 10% and 90% points. Its count includes its share of the bonds, so a formally empty shell has one too.", "Energies are from the Fermi level, and states are counted down to −12 eV, or −17 for Ge 4s, Ge 4p, Bi 6s and Bi 6p. A shell may have gaps between its marks, so its centre is a mean and needn't be a level. Weight in a distant band can pull a mark far out, and the centre too.", "Densities of states are of both spins, and are converged to about 5%, except beside narrow peaks and in dips. Those at the Fermi level are averaged over about 0.1 eV, so beside a steep edge they take in its tail.", "The rest of the states lies in shells that aren't named, such as most elements' outer s, or in no orbital, as between the atoms. Most metals' empty p shells aren't projected on, so their neighbours' counts and shares take in part of that weight.", "These states are calculated without spin–orbit coupling, which would split Bi 6p."], "values": {"filled_shells": {"Pd 4d": {"electrons_per_atom": 9.3, "centre_eV": -3.11, "lower_mark_eV": -5.1, "upper_mark_eV": -1.3}, "Ge 4s": {"electrons_per_atom": 1.5, "centre_eV": -8.88, "lower_mark_eV": -10.6, "upper_mark_eV": -1.4}, "Ge 4p": {"electrons_per_atom": 2.5, "centre_eV": -4.72, "lower_mark_eV": -6.2, "upper_mark_eV": -1.9}, "Bi 6s": {"electrons_per_atom": 1.7, "centre_eV": -11.5, "lower_mark_eV": -13.0, "upper_mark_eV": -2.4}, "Bi 6p": {"electrons_per_atom": 2.9, "centre_eV": -4.91, "lower_mark_eV": -6.5, "upper_mark_eV": -1.7}}, "states_at_the_fermi_level_per_eV_per_atom": 0.25, "mean_states_per_eV_per_atom_in_ranges_from_the_fermi_level": {"−1.5 to 0 eV": 0.69, "−0.3 to 0 eV": 0.18, "0 to 0.3 eV": 0.41, "0 to 1.5 eV": 0.47}, "shares_at_the_fermi_level_percent": {"Pd 4d": 56, "Ge 4p": 17, "Bi 6p": 15, "Ge 4s": 1, "Bi 6s": 1, "the rest": 9}, "states_at_the_fermi_level_per_eV_per_atom_of_its_element": {"Pd 4d": 0.19, "Ge 4s": 0.018, "Ge 4p": 0.26, "Bi 6s": 0.031, "Bi 6p": 0.47}}, "structure": {"cell": {"a": 3.985, "c": 11.799}, "sites": [["Pd", "1a", 0, 0, 0], ["Pd", "2e", 0, 0.5, 0.5], ["Pd", "2g", 0, 0, 0.3394], ["Pd", "4i", 0, 0.5, 0.181], ["Ge", "2h", 0.5, 0.5, 0.341], ["Bi", "1c", 0.5, 0.5, 0]], "relaxed_in": "r²SCAN", "starting_structure": "a calculated one from the Alexandria database"}, "ground_state": {"method": "r²SCAN", "program": "our DFT code", "energy_above_hull_meV_per_atom": 70, "magnetic_order": "none"}, "notes_on_the_results": {"notes": ["Within 1.5 eV of the Fermi level the density of states, per eV and atom and averaged over about 0.1 eV, is highest (1.53) at the lower end of that range. Within 1.5 eV of the Fermi level it is lowest (0.15) at −0.25 eV."]}, "run_times": {"this_property": ["Our DFT code, r²SCAN single point with density of states (12 atoms, 243 k-points, 1,734-point k-mesh for the density of states): 32 s on 16 vCPUs (Intel Xeon)."]}}